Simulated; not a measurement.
{"formula": "RbAgTcCl6", "space_group": "P-31c", "property": "band gap", "method": {"name": "HSE06, without phonons or spin–orbit coupling", "program": "dft", "known_error": "In our one test on a magnet of a 4d or 5d metal HSE06's gap was about 2 eV wider than the measured one, and in 44 magnetic insulators of 3d metals it missed by 0.7 eV on average."}, "notes": ["Whether the gap is direct is judged in the zone of the magnetic cell, which is twice as large as the crystal's primitive cell and folds its bands.", "Excitations within a partly filled d shell can absorb light far below this gap.", "The remaining notes are on the crystal's structure and ground state.", "r²SCAN+rVV10 can choose the wrong magnetic order, or give one to a crystal that really has none."], "structure": {"cell": {"a": 6.756, "c": 13.534}, "sites": [["Rb", "2b", 0, 0, 0], ["Ag", "2c", "1/3", "2/3", 0.25], ["Tc", "2d", "2/3", "1/3", 0.25], ["Cl", "12i", 0.0408, 0.3904, 0.6485]], "relaxed_in": "r²SCAN+rVV10", "starting_structure": "a calculated one from the Alexandria database"}, "values": {"band_gap_eV": 2.63, "gap_type": "direct", "least_direct_gap_eV": 2.63}, "ground_state": {"method": "r²SCAN+rVV10", "program": "dft", "energy_above_hull_meV_per_atom": 69, "band_gap_eV": 1.5, "magnetic_order": "antiferromagnetic"}, "run_times": {"this_property": ["HSE06 single point with band energies (36 atoms, 6 k-points, bands at 8 k-points, spin-polarised): 2.8 min on 32 vCPUs (Intel Xeon)."]}}